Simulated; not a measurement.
{"formula": "Co4NiRhIr2", "space_group": "P4/mmm", "property": "plasma frequency and Fermi velocity", "method": {"name": "r²SCAN", "program": "The DFT code and BoltzTraP2 26.3.1", "known_error": "In our tests on 28 metals, its plasma frequencies missed the measured ones by 13% in the median and were mostly too high, most of all in the magnets Fe and FeSn, at 1.7 and 2.6 times the measured."}, "notes": ["BoltzTraP2 interpolated the bands from 1265 irreducible k-points. The sums over the Fermi surface are at 300 K, without spin–orbit coupling. The plasma frequency is Drude's, unscreened. All electrons are taken to have one mean free path λ, which isn't calculated. Correlations that make electrons heavier are left out.", "These are the figures of the magnetic order that is given, and can change much with that order.", "The remaining notes are on the crystal's structure and ground state.", "r²SCAN puts the magnetic metals Cr, Fe and Co too low in energy beside many of their compounds, so one that has been made can seem unstable, most of all where that element is among its competing phases.", "The magnetic orders were compared without spin–orbit coupling, which is strong on Rh and Ir, and can change which is lowest.", "r²SCAN can give a metal moments that are too large, or that the real one lacks, and can choose the wrong order."], "structure": {"cell": {"a": 3.727, "c": 7.146}, "sites": [["Co", "4i", 0, 0.5, 0.2447], ["Ni", "1a", 0, 0, 0], ["Rh", "1d", 0.5, 0.5, 0.5], ["Ir", "1b", 0, 0, 0.5], ["Ir", "1c", 0.5, 0.5, 0]], "relaxed_in": "r²SCAN", "starting_structure": "a calculated one from the Alexandria database"}, "values": {"plasma_frequency_eV": 5.85, "rms_fermi_velocity_1e5_m_per_s": 4.66, "resistivity_times_mean_free_path_1e-16_ohm_m2": 7.78, "lowest_plasma_frequency_eV": 5.32, "highest_plasma_frequency_eV": 6.11, "resistivity_times_mean_free_path_along_best_axis_1e-16_ohm_m2": 7.17, "resistivity_times_mean_free_path_along_worst_axis_1e-16_ohm_m2": 9.39, "spin_polarisation_of_current_percent": 25}, "ground_state": {"method": "r²SCAN", "program": "dft", "energy_above_hull_meV_per_atom": 59, "magnetic_order": "ferromagnetic"}, "notes_on_the_results": {"notes": ["The plasma frequency is 6.11 eV in the ab plane and 5.32 along c, with a root mean square of 5.85.", "The resistivity times λ is 7.17 × 10⁻¹⁶ Ω m² in the ab plane and 9.39 along c, with a harmonic mean of 7.78.", "The mean plasma frequency is 4.63 eV for the majority spin and 3.58 eV for the minority spin, which add in squares. In these sums the two spins have 0.18 and 0.57 states per eV and atom, with root-mean-square velocities of 7.55 and 3.26 × 10⁵ m/s. With one relaxation time, the current's spin polarisation is 25%, in favour of the majority spin."]}, "run_times": {"this_property": ["r²SCAN single point with band energies, 10 runs (8 atoms, 968 k-points, spin-polarised): from 14 s (bands at 248 k-points) to 60 s (bands at 421 k-points) on 16 vCPUs, summing to 5.3 min.", "BoltzTraP2, band interpolation and Boltzmann transport, 4 runs (8 atoms, 23 bands): from 26 s (495 irreducible k-points) to 47 s (1,265 irreducible k-points) on 4 vCPUs (AMD EPYC), summing to 2.2 min.", "Together these used 94 vCPU-minutes."]}}